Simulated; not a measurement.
{"formula": "SrLaMgZn", "space_group": "F-43m", "property": "plasma frequency and Fermi velocity", "method": {"name": "r²SCAN", "program": "The DFT code and BoltzTraP2 26.3.1", "known_error": "In our tests on 28 metals, its plasma frequencies missed the measured ones by 13% in the median and were mostly too high, most of all in the magnets Fe and FeSn, at 1.7 and 2.6 times the measured."}, "notes": ["BoltzTraP2 interpolated the bands from 165 irreducible k-points. The sums over the Fermi surface are at 300 K, without spin–orbit coupling. The plasma frequency is Drude's, unscreened. All electrons are taken to have one mean free path λ, which isn't calculated. Correlations that make electrons heavier are left out."], "values": {"plasma_frequency_eV": 3.87, "rms_fermi_velocity_1e5_m_per_s": 4.96, "resistivity_times_mean_free_path_1e-16_ohm_m2": 16.9}, "structure": {"cell": {"a": 7.879}, "sites": [["Sr", "4a", 0, 0, 0], ["La", "4b", 0.5, 0.5, 0.5], ["Mg", "4c", 0.25, 0.25, 0.25], ["Zn", "4d", 0.75, 0.75, 0.75]], "relaxed_in": "r²SCAN", "starting_structure": "a calculated one from the Alexandria database"}, "ground_state": {"method": "r²SCAN", "program": "dft", "energy_above_hull_meV_per_atom": 107, "magnetic_order": "none"}, "notes_on_the_results": {"notes": ["On their own k-mesh, these sums have 0.71 states per eV and atom at the Fermi level."]}, "run_times": {"this_property": ["r²SCAN single point with band energies, 5 runs (4 atoms, 7×7×7 k-mesh): from 10 s (bands at 35 k-points) to 27 s (bands at 320 k-points) on 4 vCPUs (Intel Xeon), summing to 91 s.", "BoltzTraP2, band interpolation and Boltzmann transport, 3 runs (4 atoms, 5 bands): from 5 s (35 irreducible k-points) to 5 s (165 irreducible k-points) on 4 vCPUs (AMD EPYC), summing to 15 s.", "Together these used 7.1 vCPU-minutes."]}}